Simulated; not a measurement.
{"formula": "SrAuScSe3", "space_group": "P2_1/m", "property": "Bader charges", "method": {"name": "r²SCAN, with Bader's analysis of the density", "program": "our DFT code", "known_error": "In our tests on over 100 crystals, our DFT code's and VASP's mean charges of an element differed by 0.01 e in the median, and by about 0.3 e at most, in perchlorates, where our DFT code's match a calculation with all the electrons."}, "notes": ["Sites are numbered by element in the order of the structure's list, and are given only where an element's atoms differ by 0.05 e or more.", "A Bader charge is not an oxidation state: in a salt it's usually smaller, and in an alloy it also counts how the atoms share the space.", "Our own script averages the atoms' charges, and gives any maximum of the density on a bond between two like atoms of a non-metal or metalloid to those atoms.", "The values leave out spin–orbit coupling."], "caution": "The crystal's structure or ground state is in some doubt; see the notes after the results.", "values": {"mean_charges_e": {"Sr": 1.52, "Au": -0.16, "Sc": 1.81, "Se": -1.06}, "charges_of_unlike_sites_e": {"Se1": -1.11, "Se2": -1.3, "Se3": -0.76}, "mean_basin_volumes_Å3": {"Sr": 19.0, "Au": 22.0, "Sc": 10.8, "Se": 31.1}}, "structure": {"cell": {"a": 8.034, "b": 4.033, "c": 9.32, "beta": 105.9}, "sites": [["Sr", "2e", 0.2157, 0.25, 0.2563], ["Au", "2e", 0.1138, 0.25, 0.5823], ["Sc", "2e", 0.6787, 0.25, 0.166], ["Se", "2e", 0.0946, 0.25, 0.8595], ["Se", "2e", 0.5617, 0.25, 0.8623], ["Se", "2e", 0.6982, 0.25, 0.4644]], "relaxed_in": "r²SCAN", "starting_structure": "a calculated one from the Open Quantum Materials Database"}, "ground_state": {"method": "r²SCAN", "program": "our DFT code", "energy_above_hull_meV_per_atom": 66, "magnetic_order": "none"}, "notes_on_the_results": {"notes": ["The remaining notes are on the crystal's structure and ground state.", "In r²SCAN, a gap as narrow as this crystal's is often half the real one, or less."]}, "run_times": {"this_property": ["Our DFT code, r²SCAN single point with Bader charges (12 atoms, 288 k-points): 19 s on 16 vCPUs (AMD EPYC)."]}}